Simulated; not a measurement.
{"formula": "Rb2PbSb2", "space_group": "C2/m", "property": "orbital make-up of the electronic states", "method": {"name": "r²SCAN+rVV10, with Löwdin's projections of the states", "program": "our DFT code", "known_error": "In our tests on 61 crystals, our DFT code and VASP agreed within 0.05 eV on a centre and 1 point on a share nine times in ten, but another choice of orbitals often changes a share by 10 to 60% of itself, and typically moves a centre by 0.1 eV, or by 0.3 for an early metal's d and 0.7 for a metal's p."}, "notes": ["Our DFT code projects the states on free atoms' orbitals, made orthogonal by Löwdin's method, and our own script averages over energy, so counts and shares are approximate.", "A shell's centre is the mean energy of the middle 80% of its filled states, over all its element's atoms, and its marks are the means around their 10% and 90% points. Its count includes its share of the bonds, so a formally empty shell has one too.", "Energies are from the valence-band top, and states are counted down to −17 eV. A shell may have gaps between its marks, so its centre is a mean and needn't be a level. Weight in a distant band can pull a mark far out, and the centre too.", "The shares of the highest filled and the lowest empty state are means over any states that are degenerate with them. Those within 0.3 eV can differ, since a flatter band nearby can outweigh that state.", "The rest of the states lies in shells that aren't named, such as most elements' outer s, or in no orbital, as between the atoms. Most metals' empty p shells aren't projected on, so their neighbours' counts and shares take in part of that weight.", "These states are calculated without spin–orbit coupling, which would split Pb 6p, Rb 4p and Sb 5p, and could mix or swap the make-up of the band edges.", "The remaining notes are on the crystal's structure and ground state.", "The ground state's two gaps alone don't show whether spin–orbit coupling has inverted the bands.", "Without spin–orbit coupling, the gap in r²SCAN+rVV10 of a compound of Pb, Bi or Po can be far wider than the real one, as it is in PbTe and Bi₂Te₃."], "structure": {"cell": {"a": 12.748, "b": 5.859, "c": 11.715, "beta": 118.32}, "sites": [["Rb", "4i", 0.0111, 0, 0.1814], ["Rb", "4i", 0.1756, 0, 0.5977], ["Pb", "4i", 0.2866, 0, 0.146], ["Sb", "4i", 0.3698, 0, 0.943], ["Sb", "4i", 0.4749, 0, 0.6076]], "relaxed_in": "r²SCAN+rVV10", "starting_structure": "a calculated one from the Alexandria database"}, "values": {"filled_shells": {"Rb 4p": {"electrons_per_atom": 6.0, "centre_eV": -12.31, "lower_mark_eV": -12.5, "upper_mark_eV": -12.1}, "Pb 6s": {"electrons_per_atom": 1.8, "centre_eV": -8.45, "lower_mark_eV": -10.4, "upper_mark_eV": -4.0}, "Pb 6p": {"electrons_per_atom": 2.4, "centre_eV": -2.57, "lower_mark_eV": null, "upper_mark_eV": -0.7}, "Sb 5s": {"electrons_per_atom": 1.7, "centre_eV": -8.81, "lower_mark_eV": -10.5, "upper_mark_eV": -5.7}, "Sb 5p": {"electrons_per_atom": 3.8, "centre_eV": -2.02, "lower_mark_eV": -5.1, "upper_mark_eV": -0.5}}, "shares_within_0.3_eV_of_the_valence_band_top_percent": {"Sb 5p": 60, "Pb 6p": 22, "Sb 5s": 7, "Pb 6s": 3, "the rest": 8}, "shares_within_0.3_eV_of_the_conduction_band_bottom_percent": {"Sb 5p": 63, "Pb 6p": 13, "Pb 6s": 9, "Sb 5s": 5, "the rest": 10}, "shares_of_the_highest_filled_state_percent": {"Sb 5p": 58, "Pb 6p": 22, "Sb 5s": 10, "the rest": 10}, "shares_of_the_lowest_empty_state_percent": {"Sb 5p": 75, "Pb 6s": 14, "Pb 6p": 5, "Sb 5s": 1, "the rest": 5}}, "ground_state": {"method": "r²SCAN+rVV10", "program": "our DFT code", "energy_above_hull_meV_per_atom": 36, "magnetic_order": "none"}, "notes_on_the_results": {"notes": ["Part of Pb 6p lies far down, among the s bands, which pull its lower mark down to −7.7 eV, so that isn't given as a value.", "The highest energy at which Rb 4p holds most of the states is −12.06 eV, and the next band begins 1.00 eV above that."]}, "run_times": {"this_property": ["Our DFT code, r²SCAN+rVV10 single point with density of states (10 atoms, 7×7×7 k-mesh, 11×11×11 k-mesh for the density of states): 1.7 min on 16 vCPUs (Intel Xeon)."]}}